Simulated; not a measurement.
{"material": "ZrO2 with Ta on 12.5% of the cation sites and compensating vacancies on 3.12% of the cation sites, stress-free", "wanted": "its permittivity, stiffness and piezoelectric constants", "series": ["Fluorite oxides with 4 Ta on cation sites and 1 cation vacancy, in a cell of 32 formula units, stress-free: the host changes", "ZrO2 with 4 X on cation sites and 1 cation vacancy, in a cell of 32 formula units, stress-free: the element X changes"], "method": "Plane-wave PAW DFT in our DFT code, at 0 K, in a neutral periodic cell of 32 formula units, Zr27Ta4O64, with a smooth cutoff centred at 570 eV (510 in HSE06). Structures were searched with the learned potential PET-MAD, and relaxed on the forces of r²SCAN+rVV10. The cations are in one fixed quasi-random arrangement. Vacancies and guest anions are on the lowest sites that a search of each stress-free phase found. The search for the tetragonal phase leans against forms in which Hf and Zr lose their eighth bond, so such a form can lie lower. The cell's edges are relaxed and its angles held, but for the monoclinic one. Values in r²SCAN, PBEsol, LDA and HSE06 are each relaxed again in that functional, on its own lattice. Gaps are between the last filled and the first empty level on four k-points that include Γ, after a search for lower electronic states. Optical permittivities and Born charges are by perturbation theory, on k-points that our DFT code refines. The ions' harmonic response, the stiffness and the Berry phases are by finite differences on the k-point (¼, ¼, ¼), and in HSE06 on those four points.", "definitions": "Permittivities are relative and at fixed strain, stiffnesses are at fixed field, and piezoelectric constants are the proper ones. All are those of one domain, with no part from moving walls, hopping defects or a change of phase. Axes 1, 2 and 3 are x, y and z, which lie along or near each cell's a, b and c. In the polar phase a is the long axis, and c points along the polarisation as counted from the fluorite structure. The tetragonal phase has a cell like the fluorite's, and its fourfold axis is that of its largest shift, which is usually a. d33f is along c, with the plane across it clamped. A mean is a third of the trace. The effective polar frequency is that at which one vibration with all the Born charges' strength would give the ions' part of the permittivity. The shifts are means along axis 3, for a field or a strain along it, and linearity is tested only there. Coordinations are Hoppe's effective ones.", "known_errors": ["Mean errors of r²SCAN+rVV10 against measurements at room temperature, with marks that were set beforehand: monoclinic and polar fluorites' static permittivity, 17% on 4 values (mark 25%); bulk yttria-stabilised zirconia's static permittivity, 21% on 4 values (mark 20%) and 44% on 1 change with doping, which misses; doped tetragonal and cubic films' static permittivity, 41% on 6 values (mark 25%), which misses; yttria-stabilised zirconia's optical permittivity, 9% on 1 value (mark 10%).", "For HfO2 and its alloys alone, the sizes were off by these amounts: static permittivity −31 to +145% (8 values).", "For ZrO2 and its alloys alone, the sizes were off by these amounts: static permittivity −11 to +27% (6 values); optical permittivity +9% (1 value).", "Laboratories differ by up to about half on these permittivities. Stiffnesses, piezoelectric constants, strained films and uncompensated vacancies weren't checked against measurements.", "Against denser k-meshes, in one or two doped cells, the semilocal permittivities, stiffnesses and e33 moved by 0.2% at most, and the shears' e by under 2%, but the one k-point splits tetragonal HfO2's two equal principal values by up to 6%.", "In 16 polar cells VASP, along our DFT code's patterns of shifts, differed on average by 2.9% in the ions' part of ε33, 3.7% in e33 and 0.6% in C33.", "In 3 doped hafnias, the standard deviation between two or three quasi-random arrangements was 0 to 2% in the monoclinic phase's mean static permittivity, 1 to 5% in the polar one's, 18 to 39% in the tetragonal one's and 7 to 43% in e33.", "In 5 doped zirconias, the standard deviation between two or three quasi-random arrangements was 0 to 1% in the monoclinic phase's mean static permittivity, 1 to 10% in the polar one's, 2 to 7% in the tetragonal one's and 3 to 32% in e33."], "doubts": ["Some of these results are doubtful; see the notes after them."], "phases": {"polar orthorhombic (Pca2₁)": {"mean_static_permittivity": {"r²SCAN+rVV10": 26.4, "r²SCAN": 27.8, "PBEsol": 27.7, "LDA": 25.8, "HSE06": 27.0}, "static_permittivity_11_22_33": {"r²SCAN+rVV10": [22.3, 28.0, 28.8], "r²SCAN": [22.8, 29.6, 30.9], "PBEsol": [23.6, 30.0, 29.4], "LDA": [22.2, 27.8, 27.4], "HSE06": [21.9, 28.7, 30.3]}, "mean_optical_permittivity": {"r²SCAN+rVV10": 5.12, "r²SCAN": 5.09, "PBEsol": 5.59, "LDA": 5.58, "HSE06": 4.72}, "e33_C_per_m2": {"r²SCAN+rVV10": -1.91, "r²SCAN": -1.87, "PBEsol": -1.77, "LDA": -2.03, "HSE06": -1.85}, "e31_C_per_m2": {"r²SCAN+rVV10": -1.94, "r²SCAN": -2.37, "PBEsol": -1.78, "LDA": -1.35, "HSE06": -2.48}, "e32_C_per_m2": {"r²SCAN+rVV10": -1.92, "r²SCAN": -1.99, "PBEsol": -1.78, "LDA": -1.7, "HSE06": -1.9}, "e15_C_per_m2": {"r²SCAN+rVV10": -0.25, "r²SCAN": -0.3, "PBEsol": -0.25, "LDA": -0.16, "HSE06": -0.31}, "e24_C_per_m2": {"r²SCAN+rVV10": 0.84, "r²SCAN": 0.9, "PBEsol": 0.87, "LDA": 0.88, "HSE06": 0.84}, "d33_pm_per_V": {"r²SCAN+rVV10": -3.7, "r²SCAN": -3.3, "PBEsol": -3.6, "LDA": -4.9, "HSE06": -3.2}, "d31_pm_per_V": {"r²SCAN+rVV10": -3.3, "r²SCAN": -5.5, "PBEsol": -3.1, "LDA": -0.9, "HSE06": -6.3}, "d32_pm_per_V": {"r²SCAN+rVV10": -3.0, "r²SCAN": -2.8, "PBEsol": -2.8, "LDA": -2.7, "HSE06": -2.1}, "d15_pm_per_V": {"r²SCAN+rVV10": -3.0, "r²SCAN": -3.9, "PBEsol": -3.1, "LDA": -1.9, "HSE06": -4.1}, "d24_pm_per_V": {"r²SCAN+rVV10": 10.6, "r²SCAN": 11.8, "PBEsol": 11.9, "LDA": 11.5, "HSE06": 10.9}, "d33f_pm_per_V": {"r²SCAN+rVV10": -5.69, "r²SCAN": -5.59, "PBEsol": -5.46, "LDA": -6.18, "HSE06": -5.38}, "C11_C22_C33_GPa": {"r²SCAN+rVV10": [350, 364, 349], "r²SCAN": [321, 362, 352], "PBEsol": [340, 351, 338], "LDA": [379, 368, 344], "HSE06": [316, 377, 366]}, "C23_C13_C12_GPa": {"r²SCAN+rVV10": [116, 102, 134], "r²SCAN": [115, 91, 121], "PBEsol": [115, 104, 133], "LDA": [122, 121, 154], "HSE06": [119, 88, 119]}, "C44_C55_C66_GPa": {"r²SCAN+rVV10": [79, 84, 119], "r²SCAN": [76, 76, 112], "PBEsol": [73, 79, 113], "LDA": [77, 88, 123], "HSE06": [79, 74, 112]}, "Hill_bulk_and_shear_moduli_GPa": {"r²SCAN+rVV10": [196, 102], "r²SCAN": [187, 98], "PBEsol": [192, 96], "LDA": [208, 102], "HSE06": [189, 99]}, "gap_eV": {"r²SCAN+rVV10": 3.87, "r²SCAN": 3.89, "PBEsol": 3.39, "LDA": 3.38, "HSE06": 5.03}, "lattice_constants_A": {"r²SCAN+rVV10": [5.254, 5.032, 5.065], "r²SCAN": [5.271, 5.044, 5.081], "PBEsol": [5.242, 5.024, 5.055], "LDA": [5.198, 4.988, 5.014], "HSE06": [5.256, 5.032, 5.068]}, "what_explains_them_in_r²SCAN+rVV10": {"volume_per_cation_site_A3": 33.47, "density_g_per_cm3": 6.528, "by_element": {"Ta": {"coordination": 6.6, "bond_A": 2.039, "bader_charge_e": 3.04, "mean_born_charge_e": 6.44, "shift_against_O_pm_per_MV_per_cm": 0.76, "shift_against_O_pm_per_percent_of_strain": -0.98}, "Zr": {"coordination": 6.7, "bond_A": 2.141, "bader_charge_e": 2.69, "mean_born_charge_e": 5.39, "shift_against_O_pm_per_MV_per_cm": 1.01, "shift_against_O_pm_per_percent_of_strain": -1.39}, "O": {"coordination": 3.3, "bond_A": 2.123, "bader_charge_e": -1.32, "mean_born_charge_e": -2.67}}, "largest_shear_stress_that_the_held_shape_leaves_GPa": 0.5, "anions'_mean_polar_shift_A": 0.288, "vacancies'_and_guest_anions'_sites": [{"what": "cation vacancy", "bonded_sites": ["O", "O", "O", "O", "O", "O", "O"], "nearest_dopant_A": 3.4}], "effective_polar_frequency_per_cm": 299, "ions'_part_of_the_permittivity_33": {"linear": 23.8, "between fields of ±1 MV/cm": 23.8}, "with_the_ions_clamped": {"e33_C_per_m2": 0.63, "C33_GPa": 428}, "ions'_part_of_e33_C_per_m2": {"linear": -2.54, "between strains of ±0.5%": -2.54}}}, "tetragonal (P4₂/nmc)": {"mean_static_permittivity": {"r²SCAN+rVV10": 44.5, "r²SCAN": 41.1, "PBEsol": 39.2, "LDA": 37.2, "HSE06": 37.4}, "static_permittivity's_principal_values": {"r²SCAN+rVV10": [22.4, 50.4, 60.7], "r²SCAN": [22.8, 43.3, 57.1], "PBEsol": [23.6, 41.6, 52.3], "LDA": [25.0, 41.6, 44.9], "HSE06": [22.7, 39.6, 50.0]}, "mean_optical_permittivity": {"r²SCAN+rVV10": 5.12, "r²SCAN": 5.09, "PBEsol": 5.6, "LDA": 5.61, "HSE06": 4.73}, "Hill_bulk_and_shear_moduli_GPa": {"r²SCAN+rVV10": [190, 59]}, "gap_eV": {"r²SCAN+rVV10": 4.06, "r²SCAN": 4.06, "PBEsol": 3.54, "LDA": 3.5, "HSE06": 5.2}, "lattice_constants_A": {"r²SCAN+rVV10": [5.202, 5.069, 5.077], "r²SCAN": [5.23, 5.083, 5.091], "PBEsol": [5.181, 5.06, 5.068], "LDA": [5.117, 5.022, 5.035], "HSE06": [5.212, 5.069, 5.074]}, "share_of_Hf_and_Zr_with_eight_bonds_of_those_that_vacancies_allow": {"r²SCAN+rVV10": 0.74, "r²SCAN": 0.56, "PBEsol": 0.56, "LDA": 0.74, "HSE06": 0.52}, "what_explains_them_in_r²SCAN+rVV10": {"volume_per_cation_site_A3": 33.47, "density_g_per_cm3": 6.529, "by_element": {"Ta": {"coordination": 5.7, "bond_A": 1.988, "bader_charge_e": 3.03, "mean_born_charge_e": 6.37, "shift_against_O_pm_per_MV_per_cm": 2.53}, "Zr": {"coordination": 6.6, "bond_A": 2.149, "bader_charge_e": 2.7, "mean_born_charge_e": 5.46, "shift_against_O_pm_per_MV_per_cm": 1.93}, "O": {"coordination": 3.1, "bond_A": 2.123, "bader_charge_e": -1.33, "mean_born_charge_e": -2.7}}, "largest_shear_stress_that_the_held_shape_leaves_GPa": 0.7, "anions'_mean_tetragonal_shift_along_a_b_c_A": [0.28, 0.02, 0.07], "vacancies'_and_guest_anions'_sites": [{"what": "cation vacancy", "bonded_sites": ["O", "O", "O", "O", "O", "O", "O", "O"], "nearest_dopant_A": 3.6}], "effective_polar_frequency_per_cm": 220, "ions'_part_of_the_permittivity_33": {"linear": 49.4, "between fields of ±1 MV/cm": 49.9}}}, "monoclinic (P2₁/c)": {"mean_static_permittivity": {"r²SCAN+rVV10": 20.4, "r²SCAN": 20.9, "PBEsol": 21.2, "LDA": 20.0, "HSE06": 20.2}, "static_permittivity's_principal_values": {"r²SCAN+rVV10": [16.7, 21.5, 23.1], "r²SCAN": [17.1, 21.8, 23.8], "PBEsol": [17.4, 22.3, 24.0], "LDA": [16.4, 21.0, 22.6], "HSE06": [16.8, 20.8, 22.9]}, "mean_optical_permittivity": {"r²SCAN+rVV10": 4.93, "r²SCAN": 4.89, "PBEsol": 5.35, "LDA": 5.35, "HSE06": 4.54}, "Hill_bulk_and_shear_moduli_GPa": {"r²SCAN+rVV10": [164, 89]}, "gap_eV": {"r²SCAN+rVV10": 3.96, "r²SCAN": 3.97, "PBEsol": 3.42, "LDA": 3.41, "HSE06": 5.1}, "lattice_constants_A": {"r²SCAN+rVV10": [5.261, 5.104, 5.214], "r²SCAN": [5.302, 5.132, 5.209], "PBEsol": [5.269, 5.108, 5.195], "LDA": [5.213, 5.064, 5.165], "HSE06": [5.3, 5.132, 5.183]}, "what_explains_them_in_r²SCAN+rVV10": {"angles_deg": [90.0, 90.0, 99.1], "volume_per_cation_site_A3": 34.56, "density_g_per_cm3": 6.322, "by_element": {"Ta": {"coordination": 5.9, "bond_A": 2.015, "bader_charge_e": 3.0, "mean_born_charge_e": 6.12, "shift_against_O_pm_per_MV_per_cm": 0.65}, "Zr": {"coordination": 6.7, "bond_A": 2.138, "bader_charge_e": 2.68, "mean_born_charge_e": 5.33, "shift_against_O_pm_per_MV_per_cm": 0.58}, "O": {"coordination": 3.3, "bond_A": 2.12, "bader_charge_e": -1.32, "mean_born_charge_e": -2.63}}, "largest_shear_stress_that_the_held_shape_leaves_GPa": 0.2, "vacancies'_and_guest_anions'_sites": [{"what": "cation vacancy", "bonded_sites": ["O", "O", "O", "O", "O", "O", "O"], "nearest_dopant_A": 3.3}], "effective_polar_frequency_per_cm": 344, "ions'_part_of_the_permittivity_33": {"linear": 16.8, "between fields of ±1 MV/cm": 16.8}}}}, "changes": {"from": "ZrO2, stress-free", "the polar phase's mean static permittivity": {"r²SCAN+rVV10": 1.4, "r²SCAN": 2.0, "PBEsol": 1.3, "LDA": 1.3, "HSE06": 2.2, "methods_agree_on_the_sign": "yes"}, "the polar phase's e33, in C/m²": {"r²SCAN+rVV10": -0.25, "r²SCAN": -0.39, "PBEsol": -0.21, "LDA": -0.25, "HSE06": -0.44, "methods_agree_on_the_sign": "yes"}, "the polar phase's d33 with its plane clamped, in pm/V": {"r²SCAN+rVV10": -1.26, "r²SCAN": -1.69, "PBEsol": -1.17, "LDA": -1.42, "HSE06": -1.82, "methods_agree_on_the_sign": "yes"}, "the tetragonal phase's mean static permittivity": {"r²SCAN+rVV10": -4.2, "r²SCAN": -15.7, "PBEsol": -12.3, "LDA": -3.0, "HSE06": -14.9, "methods_agree_on_the_sign": "yes"}, "the monoclinic phase's mean static permittivity": {"r²SCAN+rVV10": 0.6, "r²SCAN": 0.8, "PBEsol": 0.6, "LDA": 0.5, "HSE06": 1.0, "methods_agree_on_the_sign": "yes"}}, "r²SCAN+rVV10_structure_of_the_polar_phase": {"cell_A": [[10.508, 0.0, 0.0], [0.0, 10.063, 0.0], [0.0, 0.0, 10.129]], "fractional_positions": {"Ta": "0.9824 0.9910 0.0001; 0.7643 0.4848 0.7452; 0.4874 0.4888 0.5023; 0.5216 0.2636 0.2525", "Zr": "0.9778 0.9961 0.5019; 0.0132 0.7572 0.7492; 0.0153 0.7604 0.2527; 0.9809 0.4914 0.0001; 0.9835 0.4876 0.5019; 0.0121 0.2567 0.7466; 0.0125 0.2635 0.2573; 0.7662 0.9966 0.7421; 0.7661 0.9975 0.2476; 0.7340 0.7561 0.9979; 0.7371 0.7568 0.4959; 0.7680 0.4849 0.2597; 0.7302 0.2573 0.0073; 0.4840 0.9922 0.9962; 0.4904 0.9952 0.5034; 0.5129 0.7566 0.7473; 0.5168 0.7601 0.2506; 0.4853 0.4904 0.9990; 0.5242 0.2542 0.7447; 0.2644 0.9929 0.7488; 0.2644 0.9936 0.2494; 0.2336 0.7578 0.0022; 0.2351 0.7607 0.4985; 0.2646 0.4909 0.7501; 0.2671 0.4912 0.2519; 0.2342 0.2568 0.9977; 0.2371 0.2583 0.5002", "O": "0.8659 0.8584 0.8757; 0.8841 0.8469 0.6229; 0.8655 0.8588 0.3731; 0.8885 0.8611 0.1209; 0.9252 0.5894 0.8203; 0.8109 0.5897 0.5774; 0.9295 0.5990 0.3286; 0.8162 0.5912 0.0756; 0.8568 0.3585 0.8753; 0.8901 0.3744 0.6398; 0.8786 0.3613 0.3735; 0.8822 0.3529 0.1239; 0.9390 0.0878 0.8316; 0.8295 0.0881 0.5852; 0.9339 0.0894 0.3155; 0.8197 0.0829 0.0589; 0.6108 0.8848 0.8723; 0.6350 0.8864 0.6222; 0.6185 0.9028 0.3707; 0.6357 0.8958 0.1210; 0.6861 0.6494 0.8117; 0.5588 0.6586 0.5539; 0.6839 0.6617 0.3158; 0.5640 0.6617 0.0657; 0.6226 0.3956 0.8741; 0.6207 0.4244 0.6331; 0.6028 0.4016 0.3723; 0.6299 0.3985 0.1275; 0.6817 0.1545 0.8316; 0.5664 0.1528 0.5819; 0.6826 0.1761 0.2718; 0.5528 0.1699 0.0645; 0.3614 0.8553 0.8733; 0.3839 0.8544 0.6237; 0.3685 0.8626 0.3728; 0.3830 0.8560 0.1238; 0.4331 0.5895 0.8187; 0.3219 0.5852 0.5638; 0.4338 0.5918 0.3262; 0.3163 0.5869 0.0698; 0.3646 0.3567 0.8756; 0.3892 0.3587 0.6207; 0.3737 0.3570 0.3768; 0.3885 0.3521 0.1312; 0.4317 0.0899 0.8186; 0.3160 0.0882 0.5664; 0.4390 0.1051 0.3161; 0.3116 0.0873 0.0666; 0.1092 0.8969 0.8795; 0.1325 0.8943 0.6263; 0.1185 0.8949 0.3744; 0.1296 0.8991 0.1224; 0.1822 0.6597 0.8210; 0.0711 0.6578 0.5710; 0.1857 0.6633 0.3154; 0.0656 0.6593 0.0704; 0.1108 0.3929 0.8737; 0.1385 0.3919 0.6253; 0.1235 0.3994 0.3765; 0.1334 0.3893 0.1247; 0.1848 0.1621 0.8166; 0.0690 0.1636 0.5674; 0.1852 0.1636 0.3170; 0.0612 0.1494 0.0639"}}, "notes_on_the_results": {"doubts": ["In every method the tetragonal cell has distorted with the cell's own period, and only 52 to 74% of the Hf and Zr that could have eight bonds keep them. That can halve its permittivity.", "The tetragonal phase's atoms moved further after its cell was relaxed, which leaves a stress of 0.5 GPa in PBEsol."]}, "run_times": ["one phase's search with PET-MAD, and its r²SCAN+rVV10 relaxations in our DFT code, 6 runs (95 atoms): 382 to 2,261 s each on 8 vCPUs (AMD EPYC).", "r²SCAN+rVV10 relaxations and responses to fields and strains, for 3 phases, in our DFT code (95 atoms): 3,513 s on 16 vCPUs (AMD EPYC).", "the phases relaxed again in r²SCAN, in our DFT code, with steps from PET-MAD (95 atoms): 272 s on 8 vCPUs (AMD EPYC).", "r²SCAN relaxations and responses to fields and strains, for 3 phases, in our DFT code (95 atoms): 1,789 s on 16 vCPUs (AMD EPYC).", "the phases relaxed again in PBEsol, in our DFT code, with steps from PET-MAD (95 atoms): 176 s on 8 vCPUs (AMD EPYC).", "PBEsol relaxations and responses to fields and strains, for 3 phases, in our DFT code (95 atoms): 929 s on 16 vCPUs (AMD EPYC).", "the phases relaxed again in LDA, in our DFT code, with steps from PET-MAD (95 atoms): 181 s on 8 vCPUs (AMD EPYC).", "LDA relaxations and responses to fields and strains, for 3 phases, in our DFT code (95 atoms): 1,242 s on 16 vCPUs (AMD EPYC).", "HSE06 relaxations and responses to fields and strains, for 3 phases, in our DFT code (95 atoms): 391 s on one H200."]}